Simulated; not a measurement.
{"formula": "Mg2TiO4", "space_group": "P4_122", "property": "elastic stiffness", "method": {"name": "r²SCAN, from the stresses under strains of about 1% with the atoms relaxed, at 0 K", "program": "dft", "known_error": "In our tests of r²SCAN on semiconductors and insulators without moments, the bulk modulus was typically 6% from the measured one (167 crystals), and the shear modulus 4%, mostly too high (57)."}, "notes": ["The constants are the independent ones, in Voigt's notation, with x along a and y in the plane of a and b.", "The first three moduli are a polycrystal's, as Hill's means of Reuss's and Voigt's bounds, and they give the sound speeds and the Debye temperature. The hydrostatic bulk modulus is a single crystal's, in the limit of zero pressure. The minimum conductivity is Cahill's estimate of what vibrations alone would carry in the same solid fully disordered, at high temperature, and isn't the crystal's.", "An elastically stable crystal can still have unstable vibrations.", "The remaining notes are on the crystal's structure and ground state.", "In a wide-gap oxide of Ti, V, Nb, Ta, Mo or W, the gap in r²SCAN is typically 0 to 15% below the measured edge of absorption, by our tests."], "values": {"bulk_modulus_GPa": 160, "shear_modulus_GPa": 78.8, "young_modulus_GPa": 203, "poisson_ratio": 0.29, "elastically_stable": true, "elastic_constants_GPa": {"C11": 284, "C12": 71.9, "C13": 126, "C33": 222, "C44": 108, "C66": 50.8}, "density_g_per_cm3": 3.55, "hydrostatic_bulk_modulus_GPa": 160, "bulk_modulus_bounds_GPa": [160, 160], "shear_modulus_bounds_GPa": [73.4, 84.3], "universal_anisotropy_index": 0.74, "bulk_over_shear_modulus": 2.03, "young_moduli_along_x_y_z_GPa": [212, 212, 132], "linear_compressibilities_along_x_y_z_per_TPa": [2.03, 2.03, 2.19], "longitudinal_sound_speed_km_per_s": 8.64, "transverse_sound_speed_km_per_s": 4.71, "mean_sound_speed_km_per_s": 5.25, "debye_temperature_K": 710, "minimum_lattice_thermal_conductivity_W_per_m_K": 2.1}, "measured": ["Measured on Mg2TiO4 (cubic inverse spinel, Fd-3m): bulk modulus 166 GPa (powder, 300 K, high-pressure XRD).", "Measured on Mg2TiO4 (cubic inverse spinel, Fd-3m): bulk modulus 148 GPa (powder, 300 K, high-pressure XRD).", "Measured on Mg2TiO4 (cubic inverse spinel, Fd-3m): bulk modulus 152 GPa (ultrasonic measurements).", "Measured: density 3.52 g/cm³ (tetragonal).", "Measured on Mg2TiO4 (spinel, Fd-3m): longitudinal speed of sound 8.48 km/s (polycrystal).", "Measured on Mg2TiO4 (spinel, Fd-3m): transverse speed of sound 4.67 km/s (polycrystal)."], "structure": {"cell": {"a": 5.978, "c": 8.395}, "sites": [["Mg", "4a", 0, 0.2484, 0], ["Mg", "4c", 0.2521, 0.2521, 0.375], ["Ti", "4b", 0.5, 0.2365, 0], ["O", "8d", 0.0265, 0.2627, 0.7523], ["O", "8d", 0.2607, 0.4831, 0.9834]], "relaxed_in": "r²SCAN", "starting_structure": "a calculated one from the Materials Cloud three-dimensional crystals database, as copied in the data set Massive Atomic Diversity"}, "ground_state": {"method": "r²SCAN", "program": "dft", "energy_above_hull_meV_per_atom": 5, "magnetic_order": "none"}, "run_times": {"this_property": ["r²SCAN relaxation in a fixed cell for the elastic constants, 5 runs (28 atoms, 64 k-points): from 23 s (2 steps) to 1.7 min (5 steps) on 16 vCPUs, summing to 6.6 min."]}}